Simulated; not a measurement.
{"formula": "Ca(SH)Cl", "space_group": "C2/m", "property": "effective masses", "method": {"name": "r²SCAN+rVV10 without spin–orbit coupling or phonons, as the bare bands' conductivity masses, averaged over each edge's carriers at 300 K", "program": "The DFT code and BoltzTraP2 26.3.1", "known_error": "In our tests against HSE06 with spin–orbit coupling, r²SCAN's mean masses were 8% off for the electrons of 12 semiconductors and 13% off for the holes of nine, which were mostly too light."}, "notes": ["The layers lie in the bc plane.", "A carrier's mass is the harmonic mean over directions.", "The distance to the next band is the least at one k-point, among the states within 0.1 eV of the edge.", "Values are capped at 50 mₑ. A heavier mass is only rough, and the interpolation's noise can make it far too light.", "Coordinates of k are in the reciprocal axes of the conventional cell.", "The remaining notes are on the crystal's structure and ground state.", "The gap in r²SCAN+rVV10 is typically 20 to 30% too narrow, by our tests."], "values": {"electron_mass_mₑ": 0.96, "electron_masses_by_direction_mₑ": {"at 5° from c": 0.71, "along b": 1.1, "at 5° from the normal to the bc plane": 1.2}, "electron_mass_within_layers_mₑ": 0.87, "electron_density_of_states_mass_mₑ": 1.9, "effective_density_of_conduction_states_at_300_K_per_cm3": 6.7e+19, "conduction_bottom_at": "zone-boundary point k = (0.5, 0.5, −0.5)", "distance_to_the_next_conduction_band_eV": 0.27, "hole_mass_mₑ": 2.4, "hole_masses_by_direction_mₑ": {"along b": 0.83, "at 13° from c": 28, "at 13° from the normal to the bc plane": "over 50"}, "hole_mass_within_layers_mₑ": 1.6, "hole_density_of_states_mass_mₑ": 6.7, "effective_density_of_valence_states_at_300_K_per_cm3": 4.3e+20, "valence_top_at": "zone-boundary point k = (1, 0, 0)", "distance_to_the_next_valence_band_eV": 0.43}, "structure": {"cell": {"a": 12.333, "b": 4.166, "c": 7.327, "beta": 102.36}, "sites": [["Ca", "4i", 0.2417, 0, 0.2378], ["H", "4i", 0.4737, 0, 0.6602], ["S", "4i", 0.3626, 0, 0.6121], ["Cl", "4i", 0.1347, 0, 0.8693]], "relaxed_in": "r²SCAN+rVV10", "starting_structure": "a calculated one, made by putting other elements into a structure from the Materials Project or the Crystallography Open Database and relaxing it with the learned potential PET-OMat"}, "ground_state": {"method": "r²SCAN+rVV10", "program": "dft", "energy_above_hull_meV_per_atom": 51, "magnetic_order": "none"}, "notes_on_the_results": {"notes": ["Holes, whose edge lies at the zone-boundary point k = (1, 0, 0): 0.83 mₑ along b, 28.2 at 13° from c and 55 at 13° from the normal to the bc plane, with a harmonic mean of 2.39. Within the layers the mass runs from 0.83 mₑ along b to 28.9 along c, with a harmonic mean of 1.62. Their density-of-states mass, with all bands and valleys, is 6.65 mₑ. At the edge's own wavevector, the next band lies 0.60 eV lower. Among the states within 0.1 eV of the edge, that vertical distance falls to about 0.43 eV."]}, "run_times": {"this_property": ["r²SCAN+rVV10 single point with band energies (8 atoms, 60 k-points, bands at 86 k-points): 11 s on 4 vCPUs (Intel Xeon).", "r²SCAN+rVV10 single point with band energies, 4 runs (8 atoms, 60 k-points): from 5 s (bands at 261 k-points) to 9 s (bands at 320 k-points) on 16 vCPUs (Intel Xeon), summing to 28 s.", "BoltzTraP2, band interpolation and Boltzmann transport (8 atoms, 3 bands, 600 irreducible k-points): 5 s on 4 vCPUs (AMD EPYC).", "Together these used 8.5 vCPU-minutes."]}}